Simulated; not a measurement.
{"formula": "GeSeS", "space_group": "Fdd2", "property": "random alloy", "of": {"alloy": "Ge(Se1-xSx)2", "x": 0.5}, "method": {"name": "r²SCAN+rVV10 on a special quasirandom cell of 72 atoms, at 0 K and without the entropy of mixing; the gap is HSE06's without spin–orbit coupling, self-consistent on one k-point, plus what a dense mesh adds in the end members, and with degenerate band edges averaged", "program": "The DFT code, and icet 4.0 for the arrangement", "known_error": "In our tests on 150 semiconductors to which it gave 1 to 4 eV, HSE06 missed the measured gap by 0.3 eV on average, and was up to about 1 eV too narrow in ionic ones."}, "notes": ["The distances are means over each shared site's 2 nearest atoms.", "Se is spread evenly over 3 kinds of site, though real atoms may prefer one.", "Coordinates of k are in the reciprocal axes of the conventional cell."], "caution": "Some of these results are doubtful; see the notes after them.", "structure": {"cell": {"a": 12.064, "b": 23.106, "c": 7.042}, "sites": [["Ge", "8a", 0, 0, 0], ["Ge", "16b", 0.1255, 0.1378, -0.0154], [{"Se": 0.5, "S": 0.5}, "16b", 0.0497, 0.0742, 0.2008], [{"Se": 0.5, "S": 0.5}, "16b", 0.0598, 0.1284, 0.6802], [{"Se": 0.5, "S": 0.5}, "16b", 0.0888, 0.2294, 0.0893]], "relaxed_in": "r²SCAN+rVV10", "starting_structure": "one between the relaxed GeSe2 and GeS2, both begun in the structure of GeSe2, which is a calculated one from the Materials Project"}, "values": {"band_gap_eV": 2.77, "band_gap_with_spin_orbit_eV": 2.76, "gap_type": null, "bowing_at_this_x_eV": null, "end_members_gaps_in_this_structure_eV": {"GeSe2": 2.48, "GeS2": 3.53}, "mixing_energy_meV_per_atom": 3.4, "interaction_parameter_eV_per_shared_site": 0.02, "formation_energy_eV_per_atom": -0.338, "density_g_per_cm3": 3.73, "volume_Å3_per_atom": 27.26, "volume_above_vegards_law_percent": 0.2, "mean_nearest_neighbour_distances_Å": {"Ge–Se": 2.36, "Ge–S": 2.23}}, "ground_state": {"method": "r²SCAN+rVV10", "program": "dft", "energy_above_hull_meV_per_atom": 12}, "notes_on_the_results": {"notes": ["The valence top has only 44% of its weight near k = (1, 0.87, 0.2), unlike an end member's, so the gap counts as neither direct nor indirect. It may be narrower in a larger cell.", "The bowing has no value, since a band edge is unlike the end members'. Taken as they stand, the gaps would give 0.96 eV.", "Among measured and predicted phases the hull is of GeS2 (I-42d) and GeSe2 (I-42d), and lies 9 meV per atom below the end members in this structure, from which the mixing energy is taken.", "The structure is the supercell's average, in GeSe2's symmetry, and the atoms lie up to 0.19 Å from its sites. A learned potential took the relaxation's first steps, and DFT finished it.", "The formation energy is relative to diamond Ge, orthorhombic S₈ and trigonal Se."]}, "run_times": {"this_property": ["r²SCAN+rVV10 single point, 3 runs (18 atoms): from 27 s (15 k-points, spin-polarised) to 43 s (81 k-points) on 4 vCPUs, summing to 99 s.", "r²SCAN+rVV10 relaxation, 3 runs (18 atoms, 15 k-points): from 26 s to 51 s (both of those: 6 steps) on 4 vCPUs, summing to 1.8 min.", "r²SCAN+rVV10 single point with band energies, 6 runs (18 atoms): from 32 s (21 k-points, bands at 28 k-points) to 71 s (4 k-points, bands at 8 k-points) on 4 vCPUs, summing to 5.3 min.", "r²SCAN+rVV10 single point with band energies (72 atoms, 1 k-point, bands at 13 k-points): 2.6 min on 16 vCPUs (Intel Xeon).", "The learned potential PET-MAD, first guess at the structure, which DFT may not use (18 atoms): 15 s on 4 vCPUs (Intel Xeon).", "r²SCAN+rVV10 single point, 4 runs (18 atoms): from 15 s (24 k-points, spin-polarised) to 39 s (32 k-points) on 4 vCPUs (AMD EPYC), summing to 95 s.", "r²SCAN+rVV10 single point (18 atoms, 96 k-points): 11 s on 16 vCPUs (Intel Xeon).", "r²SCAN+rVV10 relaxation, 2 runs (6 steps): 12 s (18 atoms, 20 k-points) and 1.9 min (72 atoms, 2×2×2 k-mesh) on 16 vCPUs (Intel Xeon).", "r²SCAN+rVV10 relaxation (18 atoms, 15 k-points, 5 steps): 35 s on 4 vCPUs (Intel Xeon).", "r²SCAN+rVV10 single point with band energies, 3 runs (18 atoms, 20 k-points): from 8 s (bands at 20 k-points) to 44 s (bands at 55 k-points) on 16 vCPUs (Intel Xeon), summing to 69 s.", "The learned potential PET-MAD, relaxations of the shaken end members, with the choice of their supercell (72 atoms): 50 s on 4 vCPUs (Intel Xeon).", "HSE06 single point with band energies, 4 runs (18 atoms, bands at 8 k-points): from 40 s (20 k-points) to 4.7 min (21 k-points) on 16 vCPUs, summing to 9.6 min.", "icet and the learned potential PET-MAD, search for a special quasirandom structure, and its relaxation to start DFT from (72 atoms): 42 s on 4 vCPUs (Intel Xeon).", "r²SCAN+rVV10+SOC single point with band energies, 2 runs (18 atoms, 4 k-points, bands at 8 k-points): 3.0 to 6.8 min each on 4 vCPUs (Intel Xeon).", "HSE06 single point with unfolded bands, 2 runs (72 atoms, 1 k-point): 22 min (bands at 3 k-points) and 36 min (bands at 5 k-points) on 16 vCPUs (Intel Xeon).", "Together these used 21 vCPU-hours.", "Its runs, timed or not, include those on its pure end members."]}}